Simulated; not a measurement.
{"formula": "LiCeSnCl6", "space_group": "P-31c", "property": "refractive index and optical absorption", "method": {"name": "r²SCAN+U by independent particles, moved to HSE06's gap, without excitons, local fields, phonons or spin–orbit coupling", "program": "dft", "known_error": "We have no test on magnets, and in our tests on 54 other crystals with direct gaps over 1.2 eV, it missed the refractive index measured below the gap by 3% on average."}, "notes": ["Spin–orbit coupling, which is left out, splits a partly filled f shell, and may change the gap and this spectrum markedly.", "The onsets share the error of HSE06's gap. We have no test on such magnets, and in our tests on 44 magnetic insulators of 3d metals HSE06 missed the measured gap by 0.7 eV on average.", "The remaining notes are on the crystal's structure and ground state.", "In our tests on UO₂, CeO₂ and CeF₃, the gap in r²SCAN+U was about 1 to 3 eV too narrow (against the measured gaps in Chen and Kaltsoyannis, J. Phys. Chem. C 126, 11426, 2022; Lukens et al., Chemical Science, 2023; and Itoh et al., Journal of Luminescence, 2009).", "r²SCAN+U can choose the wrong magnetic order, or give one to a crystal that really has none."], "caution": "Some of these results are doubtful; see the notes after them.", "values": {"refractive_index_at_long_wavelengths": 1.79, "electronic_permittivity": 3.21, "refractive_index_at_589_nm": 1.82, "refractive_index_at_589_nm_by_polarisation": {"across c": 1.83, "along c": 1.81}, "birefringence_at_long_wavelengths": 0.015, "birefringence_at_589_nm": 0.015, "abbe_number": 36, "onset_of_direct_absorption_at_1_per_μm_eV": 5.32, "onset_above_band_gap_eV": 1.11, "onset_of_direct_absorption_at_10_per_μm_eV": 6.02, "direct_absorption_at_589_nm_per_μm": 0, "efficiency_of_an_ideal_solar_cell_0.5_μm_thick_by_direct_absorption_percent": 0.0}, "structure": {"cell": {"a": 6.817, "c": 12.401}, "sites": [["Li", "2c", "1/3", "2/3", 0.25], ["Ce", "2d", "2/3", "1/3", 0.25], ["Sn", "2b", 0, 0, 0], ["Cl", "12i", 0.0196, 0.3566, 0.1292]], "relaxed_in": "r²SCAN+U (U = 1 eV on Ce)", "starting_structure": "a calculated one from the Alexandria database"}, "ground_state": {"method": "r²SCAN+U", "program": "dft", "energy_above_hull_meV_per_atom": 58, "magnetic_order": "ferromagnetic", "kind_of_order_is_decided_in_this_method": false}, "notes_on_the_results": {"notes": ["Every transition is moved up by 2.26 eV, which makes the least direct gap 4.38 eV, as in HSE06. The band gap in HSE06 is 4.21 eV, and without a phonon or the flip of a spin nothing is absorbed between the two.", "The transition across r²SCAN+U's least direct gap, at M, is forbidden or nearly so: its Kane energy 2|p|²/m is under 0.01 eV. The first transition at that point whose mean Kane energy is 1 eV or more lies 1.80 eV higher.", "Direct absorption that is under 1 per μm, but can still matter in a thick piece, begins at the least direct gap of 4.38 eV.", "The polarisations' onsets lie close together: their spread, from where one reaches 1 per μm to where all do, is 0.01 eV.", "Up to 11 eV, the mean ε₂, smoothed by 0.1 eV, has peaks of 0.32 at 5.5 eV, 4.2 at 6.6 eV and 5.1 at 8.5 eV.", "The shift exceeds the gap that it corrects, so the strength of the absorption near the edge is uncertain. Where that absorption is strong, the index is uncertain too, even at long wavelengths. In a magnet one shift for all transitions is crude, and those within an ion's own shell, which colour many such crystals, are missing. r²SCAN+U misplaces the f levels of Ce, so the transitions from or to them are unreliable.", "The remaining notes are on the crystal's structure and ground state.", "The magnetic order is undecided, since the lowest states are too close to rank with confidence."]}, "run_times": {"this_property": ["HSE06 single point with band energies (18 atoms, 18 k-points, bands at 2 k-points, spin-polarised): 2.7 min on 16 vCPUs (Intel Xeon).", "r²SCAN+U single point with independent-particle optics, 2 runs (18 atoms, 75 k-points, spin-polarised): 30 s (1 k-point for the optics, 57 empty bands) and 11 min (113 empty bands, k·p interpolation between the k-points) on 16 vCPUs (Intel Xeon).", "Together these used 3.8 vCPU-hours."]}}